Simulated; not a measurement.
{"material": "amorphous SiO₂/largely crystalline HfO₂ with an oxide layer of 75% Ac and 25% Pb", "family": "dipole layers between amorphous silica and largely crystalline hafnia", "design": {"dopant": "Pb", "codopant": "Ac", "share": 75}, "added_cations_1e14_per_cm2": {"Ac": 5.44, "Pb": 1.81}, "method": "Learned potentials made this structure. NEP89 quenched the two films, and PET-MAD relaxed them, and then, with every mass set to 25 u, melted the middle of the stack at 5000 K, held it at 3200 K for 4.5 ps, cooled it to 1400 K in 9 ps and then to 100 K, and relaxed it. r²SCAN at 500 eV (PAW, Γ point, dipole correction) then relaxed it for up to 12 steps, towards 0.12 eV/Å. Atoms tagged 0 stayed where the potentials put them, and those tagged 2 moved as one body. The undoped stacks' and crystalline oxides' values were calculated beforehand in the DFT code, with the same PAW files. A threshold shift is the vacuum step of a blank, which is the same stack with a layer of HfO₂, less this stack's.", "check_against_measurements": "This method missed its check: for six elements, differences between mean shifts were 0.32 V off, where 0.25 was allowed and predicting no change gives 0.44. That supports a large change's direction, and not its size. The other quantities are unchecked. No measured shift was compared for Ac. No measured shift was compared for Pb.", "limits": "There is no silicon channel, gate metal or fixed charge, and the layer was put at the interface by hand. The potentials have no explicit long-range electrostatics. PET-MAD's energies favour large dipoles more than r²SCAN's do, so it probably exaggerates differences between layers. The slab's free faces can set its gap. The melt's height is fixed by an assumed volume for each oxide, which the added thickness mostly repeats.", "note": "This is one small glass. Its step scatters from glass to glass by 0.6 to 1.2 V, depending on the layer, so only the mean of many is a prediction. A state's shares are as the DFT code divides it among the atoms, and another division would give other shares.", "zero_of_the_shifts": "The blank only adds HfO₂ to HfO₂, which should shift nothing, yet its vacuum step lies 0.26 ± 0.05 V from that of the stack with no layer, for an unknown cause. So the zero of these shifts is unsure by about that much, and those from the blank were mostly more negative than the measured ones.", "threshold_shift_of_all_cells_V": {"mean": -0.815, "standard_error": 0.072, "cells": 127, "mean_from_the_stack_with_no_layer": -0.549}, "r2SCAN": {"vacuum_step_hafnia_less_silica_eV": -0.656, "slab_gap_eV": 3.708, "highest_filled_state_shares": {"O": 0.96, "Si": 0.0, "Hf": 0.04, "Ac": 0.0, "Pb": 0.0}, "lowest_empty_state_shares": {"O": 0.38, "Si": 0.02, "Hf": 0.01, "Ac": 0.06, "Pb": 0.54}, "threshold_shift_V": -1.268, "largest_force_left_eV_per_angstrom": 0.058, "dopants": {"Ac": {"effective_coordination_number": 6.21, "oxygen_bond_angstrom": 2.562, "share_of_its_oxygens_on_Si": 0.34, "share_of_its_oxygens_on_Hf": 0.66}, "Pb": {"effective_coordination_number": 3.07, "oxygen_bond_angstrom": 2.368, "share_of_its_oxygens_on_Si": 0.83, "share_of_its_oxygens_on_Hf": 0.17}}, "Si_O_Si_bridges": 42, "oxygens_on_one_Si": 12, "O_O_bonds": 0}, "structure_from_the_learned_potentials": {"cell_angstrom": [10.5, 10.5, 30.0], "elements": "O O O O O Si O Si O O O O Si O Si O Si O Si O O O O Si O Si Si Si O Si O O O Si O Si Si O Si Si O O Si O O Si O Si O O O O O O O Si Si O O O O Si O O O O O O Si O O Si O O O O Hf O Hf Hf Hf Hf O O O O O O O Hf O O O O O O Hf O Hf Hf O O O O O O Hf O O O O Hf O Hf O O O Hf O Hf O O O O Hf O O O O O Hf Hf Hf O O Hf Hf O O Hf O Hf Hf Hf O O O Ac O O Ac Ac O Pb Ac Ac Ac O O O Pb O O", "tags": "1110100010101001100111111110100100011111110100100011001110100000010000101121112222212122212111212212111121221121212122222211221222121111121121121111111111111111111", "positions_angstrom": [[3.356, 2.269, 9.887], [2.745, 7.808, 10.133], [5.396, 8.095, 10.644], [7.817, 4.798, 8.136], [1.798, 4.329, 10.982], [1.522, 1.25, 6.386], [5.402, 3.393, 7.879], [4.64, 0.647, 6.517], [6.541, 10.117, 12.656], [2.52, 8.545, 5.566], [4.478, 4.812, 9.887], [1.077, 5.396, 6.866], [4.125, 0.858, 9.49], [9.558, 6.74, 8.098], [8.636, 4.002, 6.98], [9.467, 0.8, 9.291], [3.904, 7.85, 11.294], [3.071, 0.876, 6.272], [10.462, 2.067, 8.739], [3.557, 8.86, 12.492], [2.118, 1.969, 12.329], [7.533, 6.77, 9.783], [5.934, 2.11, 12.97], [0.164, 4.124, 10.965], [10.146, 3.884, 12.464], [0.457, 8.086, 16.105], [6.155, 0.995, 11.887], [1.106, 8.886, 6.283], [6.192, 5.1, 12.184], [4.436, 5.568, 5.884], [0.708, 10.421, 5.823], [0.228, 2.73, 10.14], [4.964, 9.688, 5.883], [10.241, 6.297, 6.678], [1.336, 2.779, 5.78], [8.512, 0.221, 10.451], [4.749, 4.992, 11.489], [7.517, 1.416, 10.994], [2.77, 2.985, 11.244], [7.972, 9.374, 12.899], [4.011, 6.377, 12.005], [9.634, 5.13, 10.176], [2.011, 4.146, 6.412], [9.111, 10.138, 11.93], [1.316, 8.785, 7.91], [4.153, 4.334, 8.364], [10.166, 9.336, 16.828], [5.995, 3.208, 6.355], [0.04, 7.7, 5.9], [4.352, 5.691, 7.505], [9.973, 6.928, 15.574], [8.969, 4.929, 17.007], [7.597, 3.036, 6.249], [9.241, 5.176, 6.011], [2.949, 10.249, 9.44], [8.589, 6.05, 15.908], [7.017, 8.06, 10.582], [9.753, 3.099, 7.721], [7.632, 9.434, 9.935], [5.626, 4.54, 5.49], [3.855, 8.33, 7.804], [4.02, 8.399, 6.175], [4.667, 7.1, 5.438], [5.421, 1.825, 5.751], [1.115, 1.322, 7.931], [5.045, 0.616, 10.782], [2.792, 3.655, 7.766], [5.012, 0.698, 8.101], [2.661, 8.774, 8.827], [3.067, 4.83, 5.37], [3.949, 3.721, 12.11], [8.626, 5.834, 9.066], [0.055, 3.379, 19.394], [4.765, 3.168, 16.195], [2.253, 2.036, 24.628], [3.981, 6.761, 18.266], [3.803, 10.101, 20.123], [7.494, 10.095, 19.434], [7.503, 8.434, 24.201], [2.251, 5.847, 23.106], [0.502, 8.435, 24.204], [0.503, 3.183, 24.203], [7.503, 6.96, 22.813], [7.993, 2.362, 18.461], [0.502, 9.685, 22.619], [6.099, 0.889, 16.929], [0.503, 1.712, 22.814], [5.754, 7.288, 24.627], [0.503, 4.435, 22.621], [0.558, 7.294, 20.688], [9.25, 9.728, 24.575], [3.945, 4.512, 19.483], [2.31, 6.057, 20.979], [2.101, 8.563, 20.096], [9.251, 2.036, 24.627], [2.22, 4.126, 17.536], [4.003, 8.433, 24.205], [7.501, 1.711, 22.813], [3.411, 7.875, 16.681], [5.752, 5.847, 23.105], [1.578, 1.822, 15.45], [2.225, 0.546, 21.02], [5.495, 0.756, 20.985], [7.464, 7.431, 18.984], [2.252, 7.287, 24.63], [9.933, 8.829, 19.828], [5.751, 0.598, 23.103], [9.252, 7.286, 24.629], [3.967, 1.499, 19.11], [0.716, 0.895, 18.662], [4.0, 4.433, 22.622], [0.645, 1.797, 20.506], [7.502, 9.684, 22.618], [4.208, 6.734, 20.297], [4.0, 9.683, 22.62], [6.262, 3.147, 20.388], [2.25, 9.728, 24.578], [2.252, 0.598, 23.104], [0.503, 6.961, 22.814], [9.252, 0.599, 23.102], [5.752, 2.038, 24.628], [5.752, 4.479, 24.58], [0.378, 6.01, 19.268], [9.126, 6.698, 21.088], [7.502, 3.183, 24.204], [4.002, 1.711, 22.815], [4.096, 6.165, 15.766], [4.002, 6.96, 22.817], [7.5, 4.434, 22.62], [2.249, 4.478, 24.58], [7.385, 1.445, 20.204], [9.252, 5.848, 23.105], [7.944, 8.427, 20.494], [1.733, 8.521, 15.136], [6.194, 4.543, 17.752], [4.235, 4.796, 17.337], [4.307, 2.78, 20.635], [9.252, 4.477, 24.577], [5.835, 5.962, 20.98], [6.761, 2.744, 16.837], [5.753, 9.729, 24.577], [1.746, 4.58, 19.452], [0.957, 9.42, 18.565], [4.002, 3.183, 24.205], [7.949, 5.459, 14.516], [5.011, 8.542, 20.215], [7.614, 7.927, 12.128], [7.801, 5.053, 19.493], [2.204, 3.105, 20.794], [4.908, 8.878, 15.909], [5.958, 7.003, 14.217], [3.704, 1.069, 16.628], [1.389, 7.66, 17.395], [1.749, 9.903, 13.15], [10.304, 2.774, 17.022], [7.835, 3.501, 13.179], [7.438, 9.345, 16.99], [3.048, 9.66, 18.039], [8.187, 2.6, 15.496], [9.238, 1.196, 20.993], [1.742, 3.468, 13.983], [7.363, 7.068, 16.264], [8.143, 9.104, 14.44]]}, "structure_after_r2SCAN": {"cell_angstrom": [10.5, 10.5, 30.0], "elements": "O O O O O Si O Si O O O O Si O Si O Si O Si O O O O Si O Si Si Si O Si O O O Si O Si Si O Si Si O O Si O O Si O Si O O O O O O O Si Si O O O O Si O O O O O O Si O O Si O O O O Hf O Hf Hf Hf Hf O O O O O O O Hf O O O O O O Hf O Hf Hf O O O O O O Hf O O O O Hf O Hf O O O Hf O Hf O O O O Hf O O O O O Hf Hf Hf O O Hf Hf O O Hf O Hf Hf Hf O O O Ac O O Ac Ac O Pb Ac Ac Ac O O O Pb O O", "tags": "1110100010101001100111111110100100011111110100100011001110100000010000101121112222212122212111212212111121221121212122222211221222121111121121121111111111111111111", "positions_angstrom": [[3.473, 2.309, 9.798], [2.725, 7.811, 10.115], [5.384, 8.114, 10.602], [7.817, 4.798, 8.136], [1.851, 4.325, 10.668], [1.522, 1.25, 6.386], [5.402, 3.393, 7.879], [4.64, 0.647, 6.517], [6.654, 10.184, 12.581], [2.52, 8.545, 5.566], [4.48, 4.86, 9.854], [1.077, 5.396, 6.866], [4.142, 0.842, 9.48], [9.558, 6.74, 8.098], [8.636, 4.002, 6.98], [9.45, 0.783, 9.126], [3.882, 7.93, 11.284], [3.071, 0.876, 6.272], [10.462, 2.067, 8.739], [3.54, 9.015, 12.391], [2.149, 2.031, 12.155], [7.508, 6.775, 9.722], [5.964, 2.198, 12.794], [0.241, 4.151, 10.901], [10.389, 4.014, 12.448], [0.579, 8.16, 15.795], [6.195, 1.024, 11.789], [1.106, 8.886, 6.283], [6.199, 5.199, 12.057], [4.436, 5.568, 5.884], [0.708, 10.421, 5.823], [0.108, 2.695, 10.178], [4.964, 9.688, 5.883], [10.241, 6.297, 6.678], [1.336, 2.779, 5.78], [8.483, 0.224, 10.276], [4.732, 5.084, 11.449], [7.505, 1.429, 10.812], [2.825, 3.037, 11.113], [8.097, 9.436, 12.737], [3.977, 6.449, 11.978], [9.624, 5.123, 10.166], [2.011, 4.146, 6.412], [9.172, 10.174, 11.698], [1.316, 8.785, 7.91], [4.153, 4.334, 8.364], [10.29, 9.411, 16.518], [5.995, 3.208, 6.355], [0.04, 7.7, 5.9], [4.352, 5.691, 7.505], [10.139, 6.983, 15.237], [9.16, 4.963, 16.662], [7.597, 3.036, 6.249], [9.241, 5.176, 6.011], [2.937, 10.265, 9.408], [8.766, 6.094, 15.578], [6.999, 8.094, 10.481], [9.753, 3.099, 7.721], [7.586, 9.445, 9.769], [5.626, 4.54, 5.49], [3.855, 8.33, 7.804], [4.02, 8.399, 6.175], [4.667, 7.1, 5.438], [5.421, 1.825, 5.751], [1.115, 1.322, 7.931], [5.049, 0.558, 10.759], [2.792, 3.655, 7.766], [5.012, 0.698, 8.101], [2.661, 8.774, 8.827], [3.067, 4.83, 5.37], [3.918, 3.814, 12.056], [8.626, 5.834, 9.066], [0.198, 3.453, 19.031], [4.882, 3.221, 15.838], [2.416, 2.137, 24.255], [4.091, 6.816, 17.925], [3.944, 10.178, 19.734], [7.658, 10.16, 19.153], [7.666, 8.534, 23.828], [2.414, 5.948, 22.732], [0.666, 8.535, 23.83], [0.666, 3.284, 23.83], [7.666, 7.061, 22.44], [8.148, 2.414, 18.097], [0.665, 9.786, 22.246], [6.256, 0.957, 16.618], [0.666, 1.813, 22.44], [5.917, 7.389, 24.254], [0.666, 4.536, 22.247], [0.721, 7.354, 20.31], [9.414, 9.828, 24.201], [4.09, 4.574, 19.106], [2.466, 6.129, 20.61], [2.239, 8.659, 19.769], [9.415, 2.137, 24.254], [2.356, 4.161, 17.152], [4.166, 8.534, 23.831], [7.665, 1.812, 22.44], [3.513, 7.923, 16.342], [5.915, 5.948, 22.732], [1.699, 1.718, 15.056], [2.408, 0.66, 20.658], [5.641, 0.844, 20.617], [7.628, 7.513, 18.66], [2.415, 7.388, 24.256], [10.087, 8.893, 19.484], [5.915, 0.699, 22.729], [9.416, 7.387, 24.255], [4.124, 1.568, 18.724], [0.854, 0.962, 18.325], [4.164, 4.534, 22.249], [0.804, 1.89, 20.14], [7.665, 9.785, 22.244], [4.366, 6.804, 19.934], [4.164, 9.784, 22.247], [6.417, 3.224, 20.014], [2.413, 9.829, 24.204], [2.415, 0.699, 22.73], [0.666, 7.062, 22.441], [9.416, 0.699, 22.729], [5.915, 2.138, 24.255], [5.915, 4.58, 24.206], [0.517, 6.072, 18.903], [9.292, 6.754, 20.737], [7.665, 3.284, 23.83], [4.166, 1.812, 22.441], [4.175, 6.213, 15.432], [4.165, 7.061, 22.444], [7.663, 4.535, 22.247], [2.412, 4.579, 24.207], [7.542, 1.521, 19.841], [9.416, 5.948, 22.731], [8.11, 8.48, 20.175], [1.854, 8.631, 14.857], [6.333, 4.606, 17.388], [4.369, 4.838, 16.979], [4.462, 2.842, 20.242], [9.415, 4.577, 24.203], [6.005, 6.066, 20.617], [6.876, 2.81, 16.488], [5.916, 9.83, 24.203], [1.888, 4.645, 19.053], [1.096, 9.495, 18.22], [4.166, 3.284, 23.831], [8.121, 5.522, 14.192], [5.14, 8.619, 19.843], [7.68, 7.999, 11.983], [8.037, 5.109, 19.097], [2.362, 3.194, 20.412], [5.044, 8.913, 15.63], [6.088, 7.063, 14.013], [3.891, 1.04, 16.209], [1.5, 7.717, 17.088], [1.68, 10.141, 12.996], [10.406, 2.724, 16.673], [7.954, 3.578, 12.873], [7.571, 9.374, 16.729], [3.178, 9.715, 17.702], [8.301, 2.66, 15.147], [9.4, 1.298, 20.636], [1.973, 3.576, 13.887], [7.546, 7.09, 15.985], [8.408, 9.203, 14.247]]}, "run_times": ["melt and quench of 2 cells with the learned potential PET-MAD, 64 runs (163 atoms): 2,033 to 6,212 s each on 4 vCPUs (AMD EPYC, Intel Xeon).", "r²SCAN relaxation, 128 runs (163 atoms): 341 to 1,994 s each on 16 vCPUs (AMD EPYC, Intel Xeon).", "HSE06 single point, 4 runs (163 atoms): 802 to 1,280 s each on 16 vCPUs (AMD EPYC, Intel Xeon)."]}